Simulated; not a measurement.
{"formula": "Ag2SbTeSe4", "space_group": "C2/c", "property": "plasma frequency and Fermi velocity", "method": {"name": "r²SCAN", "program": "The DFT code and BoltzTraP2 26.3.1", "known_error": "In our tests on 28 metals, its plasma frequencies missed the measured ones by 13% in the median and were mostly too high, most of all in the magnets Fe and FeSn, at 1.7 and 2.6 times the measured."}, "notes": ["BoltzTraP2 interpolated the bands from 402 irreducible k-points. The sums over the Fermi surface are at 300 K, without spin–orbit coupling. The plasma frequency is Drude's, unscreened. All electrons are taken to have one mean free path λ, which isn't calculated. Correlations that make electrons heavier are left out."], "structure": {"cell": {"a": 11.441, "b": 11.313, "c": 8.157, "beta": 132.65}, "sites": [["Ag", "4a", 0, 0, 0], ["Ag", "4c", 0.25, 0.25, 0], ["Sb", "4b", 0, 0.5, 0], ["Te", "4d", 0.25, 0.25, 0.5], ["Se", "8f", 0.0365, 0.2457, 0.561], ["Se", "8f", 0.2461, 0.4982, 0.4844]], "relaxed_in": "r²SCAN", "starting_structure": "a calculated one from the Alexandria database"}, "values": {"plasma_frequency_eV": 2.73, "rms_fermi_velocity_1e5_m_per_s": 4.37, "resistivity_times_mean_free_path_1e-16_ohm_m2": 31.2, "lowest_plasma_frequency_eV": 2.4, "highest_plasma_frequency_eV": 3.05, "resistivity_times_mean_free_path_along_best_axis_1e-16_ohm_m2": 26.2, "resistivity_times_mean_free_path_along_worst_axis_1e-16_ohm_m2": 37.4}, "ground_state": {"method": "r²SCAN", "program": "dft", "energy_above_hull_meV_per_atom": 62, "magnetic_order": "none"}, "notes_on_the_results": {"notes": ["The plasma frequency is 3.05 eV along b, 2.68 at 7° from c and 2.40 at 7° from the normal to the bc plane, with a root mean square of 2.73. On their own k-mesh, these sums have 0.36 states per eV and atom at the Fermi level.", "The resistivity times λ is 26.2 × 10⁻¹⁶ Ω m² along b, 31.9 at 4° from c and 37.4 at 4° from the normal to the bc plane, with a harmonic mean of 31.2."]}, "run_times": {"this_property": ["r²SCAN single point with band energies, 5 runs (16 atoms, 5×5×5 k-mesh): from 21 s (bands at 60 k-points) to 46 s (bands at 320 k-points) on 16 vCPUs (AMD EPYC), summing to 3.1 min.", "BoltzTraP2, band interpolation and Boltzmann transport, 3 runs (16 atoms): from 2 s (4 bands, 60 irreducible k-points) to 3 s (6 bands, 402 irreducible k-points) on 4 vCPUs (AMD EPYC), summing to 7 s.", "Together these used 50 vCPU-minutes."]}}